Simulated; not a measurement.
{"formula": "RbBaUO4", "space_group": "I4mm", "property": "magnetic ground state among collinear orders", "method": {"name": "r²SCAN+U (U = 1 eV on uranium)", "program": "dft", "known_error": "On oxides and halides of Ce and uranium we have tested it on only two measured magnets, which are too few to give its error."}, "notes": ["The moments are spins alone, and a site's is that within a sphere whose radius is about 0.4 of its atom's shortest bond.", "A label such as O1 counts that element's sites, in the structure's order.", "The values with spin–orbit coupling rest on a further run, with no atom moved and the spins started along c. All the others leave it out. A small change in an actinide's spin doesn't show that the coupling matters little.", "The moments on uranium are the spins alone, without the orbital moment, which opposes the spin and is usually as large or larger. The real moments on uranium, and their order, may be quite different, or they may vanish.", "In our tests on UO₂, CeO₂ and CeF₃, the gap in r²SCAN+U was about 1 to 3 eV too narrow (against the measured gaps in Chen and Kaltsoyannis, J. Phys. Chem. C 126, 11426, 2022; Lukens et al., Chemical Science, 2023; and Itoh et al., Journal of Luminescence, 2009).", "With spin–orbit coupling a gap in r²SCAN+U is usually too narrow, so it needn't be nearer the real one than the gap without."], "caution": "Some of these results are doubtful; see the notes after them.", "values": {"magnetic_order": "antiferromagnetic", "kind_of_order_is_decided_in_this_method": true, "net_moment_μB_per_formula_unit": 0.0, "site_moments_μB": {"U": [0.87, -0.87], "O1": [0.04, -0.04], "O2": [0.04, -0.04]}, "with_spin_orbit": {"sizes_of_spin_moments_μB": {"U": 0.81}}, "without_it_on_the_same_k_points": {"sizes_of_spin_moments_μB": {"U": 0.87}}, "list_of_orders": [{"order": "the ground state's order (spins opposed in all of the U–U pairs at 4.41 Å and half at 7.44 Å)", "energy_meV_per_magnetic_atom": -5.1}, {"order": "spins opposed in half of the U–U pairs at 4.41 Å and half at 7.44 Å", "energy_meV_per_magnetic_atom": -2.5}, {"order": "spins opposed in none of the U–U pairs at 4.41 Å and all at 7.44 Å", "energy_meV_per_magnetic_atom": 0.0}, {"order": "parallel spins", "energy_meV_per_magnetic_atom": 0}]}, "structure": {"cell": {"a": 4.41, "c": 13.506}, "sites": [["Rb", "2a", 0, 0, 0], ["Ba", "2a", 0, 0, 0.2981], ["U", "2a", 0, 0, 0.6461], ["O", "2a", 0, 0, 0.4943], ["O", "2a", 0, 0, 0.7987], ["O", "4b", 0, 0.5, 0.1594]], "relaxed_in": "r²SCAN+U (U = 1 eV on uranium)", "starting_structure": "a calculated one from the Alexandria database"}, "ground_state": {"method": "r²SCAN+U", "program": "dft", "energy_above_hull_meV_per_atom": 0}, "notes_on_the_results": {"notes": ["By their coarse meshes of k-points, the list's energies can be several meV off.", "Spins are opposed in all of the U–U pairs at 4.41 Å and in none at 6.24 Å. The spins form alternating (110) layers, 3.1 Å apart. The pairs that O bridges at over 140° are U–O–U at 4.41 Å (171°), all opposed.", "This is the lowest state found from five collinear starts. The list's distances and energies, per U, are from rougher runs with fewer k-points, on the structure relaxed from parallel spins. With the full k-points, and relaxed only where that promised a gain, this state lies 5.0 meV per U below parallel spins. Relaxing this order promised next to no gain, so its structure is the one to which the parallel start relaxed. The list leaves out the state without moments, which lies at +860.", "The electrons with a U may settle in several states, and this is the lowest that a search found in this cell."]}}